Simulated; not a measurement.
{"formula": "NbVO5", "space_group": "Pnma", "property": "infrared spectrum", "method": {"name": "r²SCAN, from the harmonic vibrations at Γ and the Born charges", "program": "dft", "known_error": "In our tests of r²SCAN on 200 measured infrared and Raman lines of 41 crystals, half of the frequencies were within 1.6% and nine in ten within 7%, soft ones worst, but no intensity was compared with a measurement."}, "notes": ["By symmetry, the optical modes are 11Ag + 7B1g + 11B2g + 7B3g, seen in Raman spectra alone; 13B1u + 9B2u + 13B3u, seen in infrared spectra alone; and 10Au, seen in neither.", "The lines are at their harmonic, transverse frequencies, and a negative one is imaginary. Stability away from Γ wasn't calculated. Only some are described one by one, mostly the strongest. Intensities are areas, averaged over directions and for a mole of the formula as it's written. A relative one has the largest as 100, and is null where symmetry forbids the line. Brackets give the direction of the field that is absorbed. Only the main shares of the kinetic energy are given. A line with no motion named may still stretch bonds.", "The remaining notes are on the crystal's structure and ground state.", "In our tests on thirteen oxides of pentavalent V, the gap in r²SCAN was from 13% narrower than the measured one to 30% wider, and more often wider."], "caution": "Some of these results are doubtful; see the notes after them.", "values": {"infrared_active_lines": 35, "strongest_line_cm-1": null, "as_calculated_for_the_unstable_structure": {"strongest_line_cm-1": 710, "its_intensity_km_per_mol": 2488, "total_intensity_km_per_mol": 20840, "highest_polar_longitudinal_frequency_cm-1": 1048, "lines": [{"frequency_cm-1": -39, "symmetry": "Au", "relative_intensity": null, "raman_active": false, "kinetic_energy": "O 51%, Nb 43%"}, {"frequency_cm-1": -27, "symmetry": "B2u (∥ b)", "relative_intensity": 20, "raman_active": false, "kinetic_energy": "O 97%"}, {"frequency_cm-1": 52, "symmetry": "B2u (∥ b)", "relative_intensity": 74, "raman_active": false, "kinetic_energy": "Nb 48%, O 44%"}, {"frequency_cm-1": 233, "symmetry": "B3u (∥ a)", "relative_intensity": 74, "raman_active": false, "kinetic_energy": "O 59%, Nb 37%"}, {"frequency_cm-1": 522, "symmetry": "B2u (∥ b)", "relative_intensity": 89, "raman_active": false, "kinetic_energy": "O 98%", "motion": "stretches Nb–O"}, {"frequency_cm-1": 643, "symmetry": "B3u (∥ a)", "relative_intensity": 71, "raman_active": false, "kinetic_energy": "O 77%, V 23%", "motion": "stretches Nb–O"}, {"frequency_cm-1": 697, "symmetry": "B3u (∥ a)", "relative_intensity": 94, "raman_active": false, "kinetic_energy": "O 60%, V 37%", "motion": "stretches V–O antisymmetrically"}, {"frequency_cm-1": 710, "symmetry": "B1u (∥ c)", "relative_intensity": 100, "raman_active": false, "kinetic_energy": "O 64%, V 34%", "motion": "stretches V–O antisymmetrically"}, {"frequency_cm-1": 762, "symmetry": "B2u (∥ b)", "relative_intensity": 92, "raman_active": false, "kinetic_energy": "O 63%, V 36%", "motion": "stretches V–O antisymmetrically"}, {"frequency_cm-1": 1046, "symmetry": "B3u (∥ a)", "relative_intensity": 0, "raman_active": false, "kinetic_energy": "O 88%", "motion": "stretches V–O antisymmetrically"}], "all_absorbing_lines_cm-1": [-27, 52, 76, 151, 153, 169, 175, 181, 192, 215, 233, 260, 260, 262, 285, 307, 312, 318, 366, 377, 381, 397, 406, 413, 431, 522, 636, 643, 697, 710, 762, 959, 972, 1038, 1046], "their_relative_intensities": [20, 74, 2, 50, 0, 3, 5, 12, 9, 24, 74, 14, 7, 0, 0, 4, 0, 1, 0, 0, 0, 1, 1, 12, 9, 89, 63, 71, 94, 100, 92, 1, 0, 2, 0]}}, "structure": {"cell": {"a": 11.902, "b": 5.557, "c": 6.981}, "sites": [["Nb", "4c", 0.0588, 0.25, 0.1564], ["V", "4c", 0.346, 0.25, 0.9706], ["O", "4a", 0, 0, 0], ["O", "4c", 0.2045, 0.25, 0.0285], ["O", "4c", 0.4233, 0.25, 0.1776], ["O", "8d", 0.1237, 0.5011, 0.3426]], "relaxed_in": "r²SCAN", "starting_structure": "a calculated one from the Materials Cloud three-dimensional crystals database, as copied in the data set Massive Atomic Diversity"}, "ground_state": {"method": "r²SCAN", "program": "dft", "energy_above_hull_meV_per_atom": 0, "magnetic_order": "none"}, "notes_on_the_results": {"notes": ["The second strongest line, at 697 cm⁻¹, is 94% as strong as the strongest, so a small error could make them change places. No line or strength counts as a value, since the structure is unstable.", "The Born charges, as means over directions and each element's atoms, are 9.70 for Nb, 5.31 for V and −3.00 for O.", "An imaginary frequency means that in r²SCAN the crystal would distort along that vibration. Moving the atoms along the vibration at 39i cm⁻¹ would lower the space group to P2_12_12_1."]}, "run_times": {"this_property": ["r²SCAN DFPT Γ-point phonons, permittivity and Born charges with their ground state (28 atoms, 36 k-points, 144-point k-mesh for the field's response in a reduced basis): 11 min on 16 vCPUs (AMD EPYC)."]}}